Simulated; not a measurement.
{"material": "amorphous Ga₈₉Sn₁₁ oxide", "nominal_atomic_percent": {"Ga": 34.83, "O": 60.86, "Sn": 4.31}, "how_its_cells_were_made": "The learned potential PET-MAD-S 1.6 cooled 6 melts of about 98 atoms (starting temperature 2800 to 3300 K) at 62 to 72 K/ps, with its pressure corrected to DFT's, to 45% of their starting temperature, and then to 300 K in a few ps. VASP, in r²SCAN+rVV10 without spin, then relaxed each glass's atoms and volume at 0 K. Springs kept the hot anions from pairing. So fast a quench leaves more disorder than a real glass has, and the composition may really crystallise or unmix.", "cell": "Number 5 of 6. One cell's values scatter about the glass's.", "atoms_in_the_cell": {"Ga": 34, "O": 59, "Sn": 4}, "structure": {"method": "A learned potential's quench, last relaxed in r²SCAN+rVV10 by our DFT code.", "cubic_cell_side_angstrom": 10.48, "positions_angstrom": {"Ga": [[9.87, 8.19, 3.12], [0.93, 9.18, 5.89], [3.24, 9.55, 3.53], [0.65, 4.56, 7.39], [2.25, 6.49, 2.22], [9.76, 2.12, 9.45], [6.42, 7.68, 5.37], [4.48, 5.36, 3.76], [1.76, 1.86, 6.68], [7.39, 5.85, 7.16], [6.5, 10.13, 3.3], [2.58, 9.85, 8.77], [7.69, 4.83, 0.08], [8.07, 10.07, 6.18], [9.32, 0.31, 1.9], [1.71, 4.36, 4.39], [8.85, 2.31, 6.65], [2.19, 2.66, 9.43], [4.0, 8.78, 0.7], [9.54, 6.3, 5.29], [0.7, 1.14, 3.98], [10.27, 7.6, 7.98], [6.98, 1.93, 9.32], [6.46, 3.76, 5.4], [4.46, 1.37, 0.82], [9.03, 9.74, 9.21], [4.37, 4.44, 0.67], [7.69, 5.46, 3.0], [5.34, 4.35, 8.25], [0.18, 6.76, 0.35], [5.83, 8.92, 8.39], [5.09, 1.02, 7.0], [6.85, 2.49, 1.82], [3.27, 7.19, 5.55]], "O": [[2.52, 0.81, 3.4], [8.41, 1.27, 8.3], [9.22, 6.29, 7.21], [0.63, 2.99, 10.37], [0.54, 5.18, 5.66], [5.81, 2.06, 5.37], [8.56, 8.89, 1.86], [7.6, 6.27, 5.24], [9.55, 5.26, 0.42], [10.24, 8.04, 5.03], [2.57, 8.81, 5.08], [1.21, 4.63, 2.61], [9.82, 8.0, 9.73], [9.66, 0.46, 10.48], [1.34, 8.69, 7.62], [2.23, 3.52, 7.75], [7.18, 6.28, 1.33], [6.2, 4.57, 3.72], [3.58, 3.8, 4.36], [9.22, 9.23, 7.42], [1.79, 1.04, 8.54], [5.72, 9.17, 1.9], [5.63, 4.93, 6.57], [8.71, 1.08, 5.39], [3.44, 0.01, 0.33], [10.42, 10.02, 3.21], [4.84, 10.34, 4.12], [4.9, 7.07, 4.58], [7.34, 9.12, 4.67], [3.98, 5.59, 1.99], [8.28, 3.01, 10.19], [3.53, 6.7, 7.23], [3.19, 8.23, 2.26], [3.49, 2.84, 0.22], [5.56, 2.47, 8.25], [0.79, 0.47, 5.81], [8.06, 3.89, 6.25], [6.98, 5.15, 8.86], [6.45, 7.59, 7.22], [0.92, 6.05, 8.44], [10.23, 2.95, 7.72], [7.64, 0.94, 2.6], [6.24, 1.24, 0.32], [4.3, 10.01, 8.1], [6.5, 10.31, 7.12], [5.04, 2.1, 2.45], [7.31, 9.27, 9.6], [2.63, 8.34, 9.84], [0.64, 7.47, 1.98], [8.27, 3.79, 2.29], [9.27, 6.29, 3.39], [1.93, 6.01, 0.34], [10.32, 1.91, 2.44], [6.12, 3.9, 0.71], [1.16, 2.71, 5.02], [2.59, 6.11, 4.16], [5.26, 7.92, 10.06], [3.48, 1.39, 6.17], [4.14, 5.1, 9.42]], "Sn": [[10.25, 3.73, 1.62], [2.78, 6.54, 9.02], [6.99, 8.19, 0.77], [4.1, 1.84, 4.25]]}}, "density": {"method": "The volume that VASP's r²SCAN+rVV10 gave after the learned potential's quench.", "known_error": "It was 4% from the measured density (root mean square) in 45 oxide glasses and dense films.", "g_per_cm3": 5.47}, "thermal_conductivity": {"method": "Calculated by the harmonic theory of Allen and Feldman, in r²SCAN+rVV10 without spin, by our plane-wave PAW DFT code. That relaxed the cell's atoms again at its volume, to 0.003 eV/Å, and found its force constants by perturbation theory, at 500 eV and Γ. They were interpolated to 4×4×4 wavevectors, with the long-ranged forces of the Born charges. A mode's diffusivity sums its couplings to the others by the heat flux, and we gave that sum's delta function a Gaussian's standard deviation of 1.1 meV, which is four spacings of the lower half of the modes. The modes have Bose–Einstein statistics, and the structure is frozen at every temperature. Anharmonicity, the long free paths of sound waves, any electrons' heat and a film's interfaces are left out.", "known_error": "It usually reads low, and it failed its check on films. For about 55 bulk oxide glasses at room temperature, it gave a median 0.8 of the measured value, and 0.65 to 1.1 for eight in ten. About a quarter of those were measured as diffusivities, which we multiplied by our own heat capacities. For 19 oxide and nitride films the median was 0.8 too, but that range was 0.5 to 1.6, and it predicted the changes between one laboratory's films no better than assuming none. In–Zn and In–Ga–Zn oxides read 0.45 to 0.75, and no oxide of Hf or Zr could be checked. Other temperatures are nearly unchecked, and the cold values can be much lower still, as Si₃N₄'s was at 100 K.", "at_300_k_w_per_m_k": 0.915, "along_x_y_and_z_at_300_k_w_per_m_k": [0.867, 0.941, 0.939], "by_temperature_w_per_m_k": {"100 K": 0.493, "150 K": 0.664, "200 K": 0.779, "250 K": 0.859, "300 K": 0.915, "400 K": 0.986, "500 K": 1.03, "600 K": 1.05}}, "dielectric_response": {"method": "Perturbation theory in r²SCAN+rVV10 by our DFT code, on a shifted 2×2×2 mesh, with the ions' part from the harmonic modes at Γ. One soft mode can dominate that part in a cell.", "known_error": "These weren't themselves checked against measurements. In 356 oxide cells both constants were a median 2% above those of a method in VASP, whose static constant erred by about 25% against measured oxides. That one was 1.6 to 1.8 times too high for five of nine films with much La or Zr, and only 0.4 to 0.6 of the four highest measured constants, those of Nb₂O₅, SrTa₂O₆, LaLuO₃ and a bismuth borate.", "electronic_dielectric_constant": 3.68, "static_dielectric_constant": 11.6, "mean_born_charges_e": {"Ga": 2.99, "O": -1.99, "Sn": 3.95}}, "run_times": ["r²SCAN+rVV10 relaxation, perturbation theory with a field and Allen–Feldman sums in our DFT code (97 atoms): 486 s on 16 vCPUs (AMD EPYC)."]}